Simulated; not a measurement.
{"formula": "Y8As3PS3", "space_group": "R-3m", "property": "relaxed structure and formation energy", "method": {"name": "r²SCAN", "program": "dft", "known_error": "On compounds other than oxides and halides in our tests, it missed measured formation enthalpies by 0.06 eV per atom and volumes by 1.6% on average. Its competing phases and elements may have used any of our builds. Put on one zero, their energies agreed within 0.13 meV per atom in nine of ten, but about one magnetic run in fifty ended in another state."}, "notes": ["A learned potential took the relaxation's first steps, and DFT finished it. No distortion of lower symmetry was looked for, except any that an order of spins or orbitals brings, so the crystal may be unstable against one.", "The hull is built from a list of measured and predicted phases of these elements, in the same method. Most of those were relaxed by a learned potential and then loosely by DFT, which in a few left the potential's cell as it was.", "In our tests the cohesive energies of 22 transition metals missed by 0.4 eV per atom on average, and a compound carries its elements' errors in proportion.", "The states at the Fermi level are averaged over about 0.1 eV.", "A label such as Y1 counts that element's sites, in the structure's order.", "The formation energy is relative to hcp Y (ferromagnetic in r²SCAN, unlike the real metal; the moments lower that metal by about 40 meV per Y atom), black As (not its usual form), black P (measured enthalpies usually start from red P or else from white P, which lies higher) and orthorhombic S₈.", "Our list of phases has no other structure of this formula, so none was compared."], "structure": {"cell": {"a": 7.983, "c": 19.649}, "sites": [["Y", "6c", 0, 0, 0.25], ["Y", "18h", 0.1642, 0.8358, 0.081], ["As", "9d", 0.5, 0, 0.5], ["P", "3a", 0, 0, 0], ["S", "9e", 0.5, 0, 0]], "relaxed_in": "r²SCAN", "before_relaxation": {"source": "a calculated one from the Alexandria database", "space_group": "R-3m", "cell": {"a": 7.998, "c": 19.704}, "sites": [["Y", "6c", 0, 0, 0.2503], ["Y", "18h", 0.1643, 0.8357, 0.0808], ["As", "9d", 0.5, 0, 0.5], ["P", "3a", 0, 0, 0], ["S", "9e", 0.5, 0, 0]]}}, "values": {"formation_energy_eV_per_atom": -1.902, "energy_above_hull_meV_per_atom": 28, "cohesive_energy_eV_per_atom": 5.49, "band_gap_eV": 0.0, "states_at_fermi_level_per_eV_per_atom": 0.44, "unenhanced_sommerfeld_coefficient_mJ_per_K2_per_mol_of_atoms": 1.04, "density_g_per_cm3": 4.88, "volume_Å3_per_atom": 24.1, "magnetic_order": "none", "dimensions_of_bonding": 3, "is_polar": false, "nearest_neighbours_Å": {"Y–P": 2.77, "Y–S": 2.82, "Y–As": 2.83}, "neighbours": {"Y1": "3 As at 2.83 Å and 3 S at 2.83 Å [YAs₃S₃ octahedron]", "Y2": "1 P at 2.77 Å, 2 S at 2.82 Å and 2 As at 2.84 Å [YPS₂As₂ square pyramid]", "As": "6 Y (2 at 2.83 and 4 at 2.84 Å)", "P": "6 Y at 2.77 Å", "S": "6 Y (4 at 2.82 and 2 at 2.83 Å)"}, "shortest_distances_of_other_pairs_Å": {"Y–Y": 3.91}, "lowest_mixture_of_other_formulas": [{"formula": "Y3As2S", "space_group": "Immm", "share_of_atoms": 0.6, "formation_energy_eV_per_atom": -2.009, "structure_is_from": "Alexandria"}, {"formula": "Y3PS2", "space_group": "Immm", "share_of_atoms": 0.2, "formation_energy_eV_per_atom": -2.194, "structure_is_from": "Alexandria"}, {"formula": "Y2PS", "space_group": "R-3m", "share_of_atoms": 0.133, "formation_energy_eV_per_atom": -2.142, "structure_is_from": "the Materials Project"}, {"formula": "Y", "share_of_atoms": 0.067}], "energy_above_that_mixture_meV_per_atom": 28}, "notes_on_the_results": {"notes": ["Through its 3 As and 3 S, Y1 shares edges with 12 Y, and corners with 6 Y (Y–As/S–Y 180°). Through its 2 As, 1 P and 2 S, Y2 shares edges with 8 Y, and corners with 9 Y (Y–S/As/P–Y 92 to 180°).", "No lower state came from starting with parallel spins. The first, coarse run had moments, which died in the relaxation."]}, "run_times": {"relaxation_and_ground_state": ["The learned potential PET-MAD, first guess at the structure, which DFT may not use (15 atoms): 13 s on 4 vCPUs (AMD EPYC).", "r²SCAN single point, 4 runs (15 atoms): from 12 s (98 k-points, light settings) to 26 s (98 k-points, spin-polarised, light settings) on 4 vCPUs (AMD EPYC), summing to 69 s.", "r²SCAN single point (15 atoms, 320 k-points): 8 s on 16 vCPUs (AMD EPYC).", "r²SCAN relaxation, 2 runs (15 atoms, 5×5×5 k-mesh, spin-polarised, 5 steps): 21 s each on 16 vCPUs (AMD EPYC).", "r²SCAN single point with band energies (15 atoms, 5×5×5 k-mesh, bands at 90 k-points): 17 s on 16 vCPUs (AMD EPYC).", "Together these used 23 vCPU-minutes."]}}